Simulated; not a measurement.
{"property": "capture of carriers at a defect's level", "host": "wurtzite GaN", "formula": "GaN", "space_group": "P6_3mc", "defect": "Ca on a site of Ga next to Li on a site of Ga", "symbol": "Ca_Ga–Li_Ga", "level": "(-2/-3)", "series": ["Capture at the levels of Ca_Ga–Li_Ga in wurtzite GaN", "Capture at the (-2/-3) level of Ca_Ga in wurtzite GaN, alone and with a neighbouring defect", "Capture at the (-2/-3) level of Li_Ga in wurtzite GaN, alone and with a neighbouring defect"], "method": "Every value is calculated by DFT, and not measured, in our plane-wave PAW DFT code. Each is under its method's name: the screened hybrid HSE06; DD-r²SCAN, which is r²SCAN with a share of 1/ε∞ = 0.184 of unscreened exact exchange; the middle-range hybrid HISS; or plain r²SCAN, whose gap is too narrow. The cell has 156 sites, on r²SCAN's lattice, with one mean-value k-point and smooth cutoffs centred on 480 eV (HSE06 and HISS) and 510 eV (DD-r²SCAN and r²SCAN). Each charge's start came from a search of many sites, shapes and spins in r²SCAN and HSE06, on an earlier build. HSE06 relaxed those starts. To find two states that a downhill path joins, one charge's structure is then given the other charge and relaxed. Each method relaxed both states at those spins, and followed each along the line through the minima, with closed shells kept unpolarised. Lower electronic states were searched for at both minima's structures, and not at the other points. The points take a looser SCF tolerance than the default, which moved a test's energy by under 0.2 meV. Where the carrier leaves its orbital on the defect, the difference of the two curves is extended as a straight line. Levels have Kumagai and Oba's correction (Phys. Rev. B 89, 195205), and count from that method's own band edges. The ions beyond the cell are added, as a second vibration that a point charge displaces, to the relaxation energies, Huang–Rhys factors, light, barriers and cross-sections. Cross-sections follow Alkauskas, Yan and Van de Walle (Phys. Rev. B 90, 075202), on each method's anharmonic curves. All take HSE06's electron–phonon coupling with the bands within 26 meV of the edge, uncorrected for the cell's charge, and a point charge's Sommerfeld factor at HSE06's harmonic mean mass. That analysis is by our own code. There is no spin–orbit coupling, dispersion term, vibrational entropy or narrowing of the gap by vibrations.", "lab_check": {"result": "This kind missed most of the marks that were set before it was compared with measurements. Only its levels passed. The figures are HSE06's, mostly for Si, Ge and GaN, and no gate oxide or silicon nitride was checked.", "levels": "Passed in HSE06 and DD-r²SCAN, and missed in the other two. 55 of 57 were found, and missed by 0.13 eV on average (10% of the gap), and by up to 0.67. DD-r²SCAN's missed by 0.13, HISS's by 0.18 and r²SCAN's by 0.28. Differences within a host missed by 0.14 eV, which is 90% of their mean size, though those over 0.2 eV had the right sign in 93% of pairs. The only three in oxides (Ga₂O₃ and ZnO) were all about 0.4 eV too shallow (34 to 71% of their depth). HSE06's gaps of GaN and AlN are 8% too narrow, and the other hybrids' 5 to 16% too wide. Oxides' gaps may be further off.", "relaxation_energies": "Missed. 20 were too large by 0.17 eV on average (53% of the measured mean), as an offset and not a factor, and the other hybrids' were larger still. In GaN about 0.07 eV of that comes from how the measured ones are defined. Changes within a host were good to 28%, and those over 0.1 eV had the right sign in 96% of pairs. Ten phonon energies were 37% too low, largely as they leave out the ions beyond the cell.", "light": "Missed. All 16 energies were too low, by 0.45 eV on average (17%; DD-r²SCAN's missed by 12% and HISS's by 11%) and by up to 1.3 in ZnO, though changes over 0.2 eV within a host all had the right sign. Ten widths in GaN were within 11% on average, but their order was unreliable.", "cross_sections": "Missed badly. 30 of 44 got a value. The 16 that release under three times their relaxation energy were off by a median factor of 10, and by up to 10⁵. The other 14 were off by a median factor of about 6,000, and by up to 10¹⁰ or more, nearly all too low, as were all 7 at attractive centres.", "barriers": "Missed. The cross-sections' own had a value for only 11, which missed by 0.02 eV on average, or as much as their size. Of the 16 classical barriers on the curves, 8 were under 0.1 eV, and the rest were 0.12 to 2.3 eV. So a high barrier or a small cross-section here doesn't show that the real capture is slow."}, "known_error": "A random sample, of 69 levels of 25 defects, was repeated in HSE06 in a cell about twice as large, at one k-point. In gaps over 2 eV the levels moved by 0.3% of the gap on average, the relaxation energies by 1.5% of their mean and the barriers by 5% of theirs. In narrower gaps those were 1.3%, 7% and 27%, the last mostly in a few cases. Cross-sections typically moved under twofold, but at worst by over 10⁵ (in Ge). By the later, fuller set of those repeats, about one in nine distances between the minima, and one in seven Huang–Rhys factors, moved by 10% or more. Searching 26 crossings in all coordinates changed their barriers by about 20% of their mean, and lowered 5 by over 0.1 eV. In a small cell, VASP's HSE06 repeated 172 sums of the two relaxation energies to 0.3% of their mean in the wider gaps, and to 0.5% in the narrower. In one more it ended in another electronic state, and was 55% higher. A barrier that rests on an extended curve is rough. Searching 61 defects again, with three times the random moves, found a lower state at 7 of their 183 stable charges (4%).", "definitions": "Q is the mass-weighted distance along the straight line from the higher charge's minimum (x = 0) to the lower's (x = 1). A charge's relaxation energy is its energy at the other's structure above its own minimum. Its phonon energy is from the cell's curvature along Q about that minimum, and its Huang–Rhys factor counts the phonons in its relaxation. A barrier on the curves is the least classical energy at which the two states meet, with the carrier at its band's edge. Tunnelling or a crossing off the line can make a real activation energy far lower, and a repulsive centre's field adds to it. Marcus's is (released − λ)²/4λ, for the mean relaxation energy λ, where the two are within twofold. A capture is inverted if it releases more than the final charge's relaxation energy. Light's energies are vertical ones, between the level and that band's edge. They're given where they lie in the gap and both charges keep the carrier on the defect, and don't show that it glows. A width is at half height, for a Gaussian. It takes one vibration along the line for all those in the cell, and so is narrower than they would give wherever soft and stiff ones both take part. A cross-section is for direct capture by many phonons alone, into one final structure, and is the coefficient over √(3kT/m), with the density-of-states mass. It leaves out capture through excited or hydrogen-like states, other vibrations, Auger capture and light, so a real one can be far larger. The carrier is taken to be in its band, though many oxides trap holes by themselves. A host's atom between the sites, with an empty site beside it, has sometimes just swung aside by about 1 Å, with its bonds whole. A small v is a vacancy.", "notes_with_values_in_HSE06_unless_they_name_another_method": ["Some of these results are doubtful; see the notes after them."], "band_gap_eV": {"HSE06": 3.21, "DD-r²SCAN": 3.69, "HISS": 4.06, "r²SCAN": 2.36}, "level_above_valence_band_eV": {"HSE06": 2.16, "DD-r²SCAN": 2.46, "HISS": 2.61, "r²SCAN": 1.67}, "distance_between_the_minima_u½Å": {"HSE06": 1.69, "DD-r²SCAN": 1.71, "HISS": 1.71, "r²SCAN": 1.59}, "longest_move_of_an_atom_Å": {"HSE06": 0.13, "DD-r²SCAN": 0.13, "HISS": 0.14, "r²SCAN": 0.12}, "part_of_each_relaxation_energy_from_ions_beyond_the_cell_eV": 0.14, "states": [{"charge": -2, "net_spin_μB": 1, "structure_in_HSE06": "One Li lies on a 4-fold site of Ga, with 4 N at 1.99 to 2.07 Å. One Ca lies on a 4-fold site of Ga, with 5 N at 2.19 to 2.93 Å. Those two atoms are 3.05 Å apart.", "relaxation_energy_eV": {"HSE06": 0.59, "DD-r²SCAN": 0.62, "HISS": 0.69, "r²SCAN": 0.46}, "phonon_energy_meV": {"HSE06": 36, "DD-r²SCAN": 37, "HISS": 39, "r²SCAN": 34}, "Huang_Rhys_factor": {"HSE06": 14.0, "DD-r²SCAN": 15.0, "HISS": 16.0, "r²SCAN": 11.0}}, {"charge": -3, "net_spin_μB": 0, "structure_in_HSE06": "One Li lies on a 4-fold site of Ga, with 4 N at 1.96 to 2.11 Å. One Ca lies on a 4-fold site of Ga, with 4 N at 2.15 to 2.30 Å. Those two atoms are 3.07 Å apart.", "relaxation_energy_eV": {"HSE06": 0.62, "DD-r²SCAN": 0.64, "HISS": 0.7, "r²SCAN": 0.53}, "phonon_energy_meV": {"HSE06": 38, "DD-r²SCAN": 38, "HISS": 41, "r²SCAN": 36}, "Huang_Rhys_factor": {"HSE06": 14.0, "DD-r²SCAN": 15.0, "HISS": 15.0, "r²SCAN": 12.0}}], "electron_capture": {"reaction": "Ca_Ga–Li_Ga(-2) + e⁻ → Ca_Ga–Li_Ga(-3)", "centre": "repulsive", "energy_released_eV": {"HSE06": 1.06, "DD-r²SCAN": 1.23, "HISS": 1.45, "r²SCAN": 0.7}, "barrier_on_the_curves_eV": {"HSE06": 0.08, "r²SCAN": 0.01}, "Marcus's_barrier_eV": {"HSE06": 0.08, "DD-r²SCAN": 0.14, "HISS": 0.21, "r²SCAN": 0.02}, "emitted_light_eV": {"HSE06": 0.44, "DD-r²SCAN": 0.59, "HISS": 0.75, "r²SCAN": 0.17}, "its_width_at_0_K_eV": {"DD-r²SCAN": 0.42, "HISS": 0.44}, "absorbed_light_that_frees_the_carrier_eV": {"HSE06": 1.64, "DD-r²SCAN": 1.85, "HISS": 2.14, "r²SCAN": 1.16}, "doubts_on_the_cross_section": "With the coupling at Ca_Ga–Li_Ga(-2) instead, HSE06 gives 1.5e-22 cm².", "direct_multiphonon_cross_section_at_300_K_cm²": {"HSE06": 2.4e-20, "DD-r²SCAN": 6.9e-21, "HISS": 1.5e-21, "r²SCAN": 9.8e-20}, "its_range_among_the_hybrids_in_decades": 1.2, "in_HSE06": {"coupling_eV_per_u½Å": 0.0045, "coupling_taken_at": "Ca_Ga–Li_Ga(-3)", "Sommerfeld_factor_at_300_K": 0.0017, "coefficient_at_300_K_cm³_per_s": 6.3e-13, "cross_section_cm²": {"150 K": 2.3e-21, "450 K": 8.2e-20}, "its_activation_energy_near_300_K_eV": 0.08}}, "hole_capture": {"reaction": "Ca_Ga–Li_Ga(-3) + h⁺ → Ca_Ga–Li_Ga(-2)", "centre": "attractive", "energy_released_eV": {"HSE06": 2.16, "DD-r²SCAN": 2.46, "HISS": 2.61, "r²SCAN": 1.67}, "barrier_rests_on_an_extended_curve_in": "HSE06, DD-r²SCAN, HISS and r²SCAN", "barrier_on_the_curves_eV": {"HSE06": "1.1 to 1.7, by where the extension begins"}, "Marcus's_barrier_eV": {"HSE06": 1.0, "DD-r²SCAN": 1.33, "HISS": 1.32, "r²SCAN": 0.69}, "emitted_light_eV": {"HSE06": 1.57, "DD-r²SCAN": 1.84, "HISS": 1.92, "r²SCAN": 1.21}, "its_width_at_0_K_eV": {"HSE06": 0.39, "DD-r²SCAN": 0.41, "HISS": 0.44, "r²SCAN": 0.34}, "absorbed_light_that_frees_the_carrier_eV": {"HSE06": 2.78, "DD-r²SCAN": 3.1, "HISS": 3.31, "r²SCAN": 2.2}, "doubts_on_the_cross_section": "An attractive centre often captures much faster through its hydrogen-like states.", "direct_multiphonon_cross_section_at_300_K_cm²": {"DD-r²SCAN": "under 1e-24", "HISS": 1.1e-24, "r²SCAN": 4.5e-21}, "in_HSE06": {"coupling_eV_per_u½Å": 0.016, "coupling_taken_at": "Ca_Ga–Li_Ga(-2)", "Sommerfeld_factor_at_300_K": 35.0}}, "agreement_between_methods": {"the_level_lies": {"in the gap's upper half": "HSE06, DD-r²SCAN, HISS and r²SCAN"}, "the_lower_barrier_on_the_curves_is": {"the electron's": "DD-r²SCAN, HISS and r²SCAN"}, "the_electron's_capture_is": {"inverted": "HSE06, DD-r²SCAN, HISS and r²SCAN"}, "the_hole's_capture_is": {"inverted": "HSE06, DD-r²SCAN, HISS and r²SCAN"}, "range_of_λ_among_the_hybrids_as_percent_of_its_mean": 14}, "atoms_in_HSE06": {"orbital_that_takes_the_carrier": "By Löwdin's projections at x = 0.5 and one k-point, which can make like atoms differ, it has 71% on N4 (mostly p), and 3% on the half of the atoms that is furthest from the defect.", "bonds_and_near_distances_that_change_most_Å_from_-2_to_-3": ["N4–Li1 2.071 → 1.963", "N3–Li1 2.026 → 2.107", "N3–Ca1 2.931 → 3.011", "N4–Ga1 1.904 → 1.824", "N4–Ga2 1.903 → 1.823", "Ga2–N8 1.956 → 2.000"], "columns": "atom | place at x = 0, in Å from the defect's middle | move to x = 1, in Å | moments at x = 0 and 1, in μB | Bader charges likewise", "nearest_atoms": ["Li1 | 0.77 -0.44 -1.24 | 0.04 -0.02 0.12 | 0.01 0.00 | 0.87 0.87", "Ca1 | -0.77 0.44 1.24 | -0.05 0.03 0.07 | 0.07 0.00 | 1.47 1.45", "N1 | 2.42 0.54 -1.76 | 0.01 0.01 -0.02 | 0.02 0.00 | -1.73 -1.73", "N2 | 0.74 -2.36 -1.76 | 0.00 -0.01 -0.02 | 0.02 0.00 | -1.73 -1.73", "N3 | -0.95 0.55 -1.68 | 0.00 0.00 -0.01 | 0.00 0.00 | -1.75 -1.74", "N4 | 1.09 -0.63 0.79 | -0.10 0.06 0.03 | 0.72 0.00 | -1.31 -1.79", "N5 | -2.68 -0.56 0.77 | -0.03 -0.02 -0.01 | 0.01 0.00 | -1.75 -1.75", "N6 | -0.85 2.60 0.77 | 0.01 0.04 -0.01 | 0.01 0.00 | -1.75 -1.75", "N7 | -0.84 0.48 3.55 | -0.01 0.01 0.06 | 0.00 0.00 | -1.74 -1.74", "Ga1 | 0.79 -2.37 1.50 | 0.01 0.10 -0.04 | 0.03 0.00 | 1.67 1.66", "Ga2 | 2.45 0.50 1.51 | -0.08 -0.06 -0.04 | 0.03 0.00 | 1.67 1.66", "N8 | 2.34 0.49 3.46 | 0.01 0.00 0.01 | 0.01 0.00 | -1.69 -1.70"]}, "curves_in_HSE06": {"columns": "x | Q in u½Å | the cell's energy in eV above its own minimum, of Ca_Ga–Li_Ga(-2) | of Ca_Ga–Li_Ga(-3). Brackets mark a point that the curve leaves out, as one charge's electrons are changing their state there or before it, and a dash one that wasn't obtained.", "points": ["-2.50 | -4.21 | 2.585 | 5.117", "-1.81 | -3.05 | 1.389 | 3.430", "-1.17 | -1.97 | 0.593 | 2.117", "-0.56 | -0.94 | 0.138 | 1.127", "0.00 | 0.00 | 0.000 | 0.475", "0.25 | 0.42 | 0.028 | 0.270", "0.50 | 0.84 | 0.112 | 0.121", "0.75 | 1.26 | 0.252 | 0.031", "1.00 | 1.69 | 0.445 | 0.000", "1.54 | 2.59 | (1.006) | 0.144", "2.09 | 3.52 | (1.639) | 0.606", "2.65 | 4.46 | – | 1.404", "3.23 | 5.45 | – | 2.602"]}, "host_crystal": {"primitive_cell_Å": ["3.1839 0.0000 0.0000", "-1.5920 2.7574 0.0000", "0.0000 0.0000 5.1846"], "supercell_matrix": [[3, -1, 1], [-2, -3, 2], [1, -2, -2]], "nearest_image_Å": 12.6, "means_over_directions_in_r²SCAN": {"optical_permittivity": 5.43, "static_permittivity": 9.95, "mean_longitudinal_optical_phonon_meV": 91}, "masses_of_one_band_and_valley_in_HSE06": {"electron": {"density_of_states": 0.2, "harmonic_mean": 0.2}, "hole": {"density_of_states": 1.4, "harmonic_mean": 0.51}}}, "notes_on_the_results": {"notes_with_values_in_HSE06_unless_they_name_another_method": ["In the search for starts this pair at -3 lay above its separated parts at every Fermi level, so there it isn't bound, and would last only while they can't move.", "In HSE06 the range of the hole's barrier includes an extension from a point at which two orbitals seem to mix, which tends to be too high."]}, "run_times": ["HSE06 relaxation and search for lower electronic states in our DFT code, 3 runs (156 atoms): 22 to 26 s each on one H100.", "HSE06 in our DFT code: both charges' relaxations, the points of both curves, and the searches for lower electronic states (156 atoms): 184 s on one H100.", "HSE06 relaxation of the perfect supercell, and band edges in the primitive cell, in our DFT code (156 atoms): 19 s on one H200.", "HSE06 electron–phonon couplings with the band edges in our DFT code (156 atoms): 135 s on one H100.", "DD-r²SCAN in our DFT code: both charges' relaxations, the points of both curves, and the searches for lower electronic states (156 atoms): 216 s on one H100.", "DD-r²SCAN relaxation of the perfect supercell, and band edges in the primitive cell, in our DFT code (156 atoms): 17 s on one H200.", "HISS in our DFT code: both charges' relaxations, the points of both curves, and the searches for lower electronic states (156 atoms): 236 s on one H100.", "HISS relaxation of the perfect supercell, and band edges in the primitive cell, in our DFT code (156 atoms): 28 s on one H200.", "r²SCAN in our DFT code: both charges' relaxations, the points of both curves, and the searches for lower electronic states (156 atoms): 715 s on 32 vCPUs (Intel Xeon 6975P-C).", "r²SCAN relaxation of the perfect supercell, and band edges in the primitive cell, in our DFT code (156 atoms): 12 s on one H200."]}